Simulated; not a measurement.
{"series": "Permittivity and gap: rutile TiO₂ with 2 Al for Ti in 16 formula units, made neutral, in the lowest arrangement found, stress-free", "what_changes": "what makes it neutral", "about": "These values are gathered from the members' own records, and the series may have further members that aren't given here. A pair of members is compared in the methods that have both. The methods disagree on it if two put it in opposite orders, each by more than any stated margin, and it's otherwise too close to tell if one is within that margin. Signs are counted likewise. A percentage is null where the mean size is within the margin. Agreement between methods doesn't show that they're right.", "quantities": [{"quantity": "1000 over the mean static permittivity", "methods_and_checks": ["DFT in VASP at 0 K, in small ordered cells, from structures that the learned potential PET-MAD proposed. Each functional has its own relaxations. A ferroelectric cell's permittivity is that of one frozen domain. So a dopant or strain that makes it more polar can lower it here, and yet raise it at room temperature, by bringing the Curie point nearer. No such permittivity has a check against measurements. Of the checks against measurements that bear on such cells, r²SCAN+rVV10 passed 1 and missed 3, as the members' records say. It missed the check of changes with doping and alloying. A doped cell is one arrangement in one shape of cell, either of which can decide the sign of a change. Undoped rutile TiO₂ is much too soft here. Its permittivity in r²SCAN+rVV10 is about 270 along a and 440 along c, against a measured 90 and 167 at room temperature, and 115 and 251 at 4 K (Samara and Peercy). So it probably turns polar too readily with strain or dopants. In PBEsol even the stress-free crystal distorts, by its vibration at (½, ½, ¼), which the real one doesn't."], "members": [{"member": "1 Mo for Ti", "note": "By formal charges, its ions' shifts give a polarisation in µC/cm² of 6.3 in r²SCAN+rVV10, 7.3 in PBEsol and 3.8 in the LDA. Its own record lists a doubt.", "r²SCAN+rVV10": 5.0, "PBEsol": 4.0, "LDA": 5.8}, {"member": "1 O vacancy", "note": "By formal charges, its ions' shifts give a polarisation in µC/cm² of 7.5 in r²SCAN+rVV10, 10.4 in PBEsol and 7.9 in the LDA. Its own record lists a doubt.", "r²SCAN+rVV10": 2.6, "PBEsol": 5.8, "LDA": 5.0}], "agreement": {"margin": 0.3, "all methods": {"on_each_member's_sign": {"agree": 2, "disagree": 0}, "on_each_pair's_order": {"agree": 0, "disagree": 1}}, "PBEsol against r²SCAN+rVV10": {"on_each_member's_sign": {"agree": 2, "disagree": 0}, "on_each_pair's_order": {"agree": 0, "disagree": 1}, "mean_difference": 1.1, "mean_absolute_difference_as_percent_of_the_mean_size": 55.3, "mean_absolute_difference_in_changes_between_members_as_percent_of_their_mean_size": 175.0}, "LDA against r²SCAN+rVV10": {"on_each_member's_sign": {"agree": 2, "disagree": 0}, "on_each_pair's_order": {"agree": 1, "disagree": 0}, "mean_difference": 1.6, "mean_absolute_difference_as_percent_of_the_mean_size": 42.1, "mean_absolute_difference_in_changes_between_members_as_percent_of_their_mean_size": 66.7}}}, {"quantity": "the permittivity between fields of ±1 MV/cm along the most polarisable axis", "methods_and_checks": ["DFT in VASP at 0 K, in small ordered cells, from structures that the learned potential PET-MAD proposed. Each functional has its own relaxations. Of the checks against measurements that bear on such cells, r²SCAN+rVV10 passed none and missed 1, as the members' records say. A doped cell is one arrangement in one shape of cell, either of which can decide the sign of a change."], "members": [{"member": "1 Mo for Ti", "note": "Its own record lists a doubt.", "r²SCAN+rVV10": 171.0, "PBEsol": 233.0, "LDA": 168.0}, {"member": "1 O vacancy", "note": "The field switches it in PBEsol. Its own record lists a doubt.", "r²SCAN+rVV10": 218.0, "PBEsol": 271.0, "LDA": 206.0}], "agreement": {"margin": 6.2, "all methods": {"on_each_member's_sign": {"agree": 2, "disagree": 0}, "on_each_pair's_order": {"agree": 1, "disagree": 0}}, "PBEsol against r²SCAN+rVV10": {"on_each_member's_sign": {"agree": 2, "disagree": 0}, "on_each_pair's_order": {"agree": 1, "disagree": 0}, "mean_difference": 57.5, "mean_absolute_difference_as_percent_of_the_mean_size": 29.6, "mean_absolute_difference_in_changes_between_members_as_percent_of_their_mean_size": 19.1}, "LDA against r²SCAN+rVV10": {"on_each_member's_sign": {"agree": 2, "disagree": 0}, "on_each_pair's_order": {"agree": 1, "disagree": 0}, "mean_difference": -7.5, "mean_absolute_difference_as_percent_of_the_mean_size": 3.9, "mean_absolute_difference_in_changes_between_members_as_percent_of_their_mean_size": 19.1}}}, {"quantity": "the gap, in eV", "methods_and_checks": ["DFT in VASP at 0 K, in small ordered cells, from structures that the learned potential PET-MAD proposed. Each functional has its own relaxations, but for the hybrids and any G₀W₀, which are on the r²SCAN+rVV10 structures. Of the checks against measurements that bear on such cells, HSE06 passed 1 and missed none, as the members' records say. A doped cell is one arrangement in one shape of cell, either of which can decide the sign of a change."], "members": [{"member": "1 Mo for Ti", "note": "Its own record lists a doubt.", "r²SCAN+rVV10": 2.02, "PBEsol": 1.73, "LDA": 1.65, "HSE06": 3.04, "dielectric-dependent hybrid": 2.87}, {"member": "1 O vacancy", "note": "Its own record lists a doubt.", "r²SCAN+rVV10": 2.31, "PBEsol": 2.01, "LDA": 1.93, "HSE06": 3.51, "dielectric-dependent hybrid": 3.3}], "agreement": {"margin": 0.02, "all methods": {"on_each_member's_sign": {"agree": 2, "disagree": 0}, "on_each_pair's_order": {"agree": 1, "disagree": 0}}, "PBEsol against r²SCAN+rVV10": {"on_each_member's_sign": {"agree": 2, "disagree": 0}, "on_each_pair's_order": {"agree": 1, "disagree": 0}, "mean_difference": -0.295, "mean_absolute_difference_as_percent_of_the_mean_size": 13.6, "mean_absolute_difference_in_changes_between_members_as_percent_of_their_mean_size": 3.4}, "LDA against r²SCAN+rVV10": {"on_each_member's_sign": {"agree": 2, "disagree": 0}, "on_each_pair's_order": {"agree": 1, "disagree": 0}, "mean_difference": -0.375, "mean_absolute_difference_as_percent_of_the_mean_size": 17.3, "mean_absolute_difference_in_changes_between_members_as_percent_of_their_mean_size": 3.4}, "HSE06 against r²SCAN+rVV10": {"on_each_member's_sign": {"agree": 2, "disagree": 0}, "on_each_pair's_order": {"agree": 1, "disagree": 0}, "mean_difference": 1.11, "mean_absolute_difference_as_percent_of_the_mean_size": 51.3, "mean_absolute_difference_in_changes_between_members_as_percent_of_their_mean_size": 62.1}, "dielectric-dependent hybrid against r²SCAN+rVV10": {"on_each_member's_sign": {"agree": 2, "disagree": 0}, "on_each_pair's_order": {"agree": 1, "disagree": 0}, "mean_difference": 0.92, "mean_absolute_difference_as_percent_of_the_mean_size": 42.5, "mean_absolute_difference_in_changes_between_members_as_percent_of_their_mean_size": 48.3}}}]}